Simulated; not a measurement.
{"formula": "Hf3Fe2Ir", "space_group": "P4/mmm", "property": "magnetic ground state among collinear orders", "method": {"name": "r²SCAN", "program": "dft", "known_error": "On metals of V to Ni other than oxides and halides in our tests, it told rightly whether a magnet has a net moment or is an antiferromagnet in 82 of 96, made strong magnets' net moments 14% too large on average, and gave moments to 13 of 22 that have no magnetic order. Its competing phases and elements may have used any of our builds. Put on one zero, their energies agreed within 0.13 meV per atom in nine of ten, but about one magnetic run in fifty ended in another state."}, "notes": ["The moments are spins alone, and a site's is that within a sphere whose radius is about 0.4 of its atom's shortest bond.", "A label such as Hf1 counts that element's sites, in the structure's order.", "The values with spin–orbit coupling rest on a further run, with no atom moved and the spins started along c. All the others leave it out.", "The polarisation is averaged over about 0.1 eV.", "Moments that are too large can reverse the polarisation's sign, as they do in iron.", "r²SCAN puts the magnetic metals Cr, Fe and Co too low in energy beside many of their compounds, so one that has been made can seem unstable, most of all where that element is among its competing phases.", "In our tests r²SCAN made most magnetic metals' net moments too large, a few by over half. A weak moment can be several times too large, and even a large one may not be real."], "caution": "Some of these results are doubtful; see the notes after them.", "structure": {"cell": {"a": 3.172, "c": 9.668}, "sites": [["Hf", "1a", 0, 0, 0], ["Hf", "2g", 0, 0, 0.3224], ["Fe", "2h", 0.5, 0.5, 0.1676], ["Ir", "1d", 0.5, 0.5, 0.5]], "relaxed_in": "r²SCAN", "starting_structure": "a calculated one from the Alexandria database"}, "values": {"magnetic_order": "ferromagnetic", "kind_of_order_is_decided_in_this_method": true, "net_moment_μB_per_formula_unit": 1.06, "magnetisation_T": 0.13, "site_moments_μB": {"Hf1": -0.34, "Hf2": -0.2, "Fe": 1.33}, "spin_polarisation_at_fermi_level_percent": 52, "with_spin_orbit": {"sizes_of_spin_moments_μB": {"Hf": {"from": 0.2, "to": 0.34}, "Fe": 1.41}, "net_spin_moment_μB_per_formula_unit": 1.21}, "without_it_on_the_same_k_points": {"sizes_of_spin_moments_μB": {"Hf": {"from": 0.2, "to": 0.34}, "Fe": 1.42}, "net_spin_moment_μB_per_formula_unit": 1.22}, "list_of_orders": [{"order": "parallel spins", "energy_meV_per_magnetic_atom": 0}, {"order": "spins opposed in half of the Fe–Fe pairs at 3.17 Å, none at 3.23 Å and none at 6.42 Å", "energy_meV_per_magnetic_atom": 18.0}, {"order": "spins opposed in 1/4 of the Fe–Fe pairs at 3.17 Å, none at 3.23 Å and none at 6.42 Å", "energy_meV_per_magnetic_atom": 24}, {"order": "spins opposed in none of the Fe–Fe pairs at 3.17 Å, none at 3.23 Å and all at 6.42 Å", "energy_meV_per_magnetic_atom": 33}, {"order": "spins opposed in all of the Fe–Fe pairs at 3.17 Å, none at 3.23 Å and none at 6.42 Å", "energy_meV_per_magnetic_atom": 78}]}, "ground_state": {"method": "r²SCAN", "program": "dft", "energy_above_hull_meV_per_atom": 85}, "notes_on_the_results": {"notes": ["By their coarse meshes of k-points, the list's energies can be several meV off.", "The opposed moments on Hf are too small to count in the order's name, and over 0.5 μB they would make it ferrimagnetic.", "This is the lowest state found from 20 collinear starts. The list's distances and energies, per Fe, are from rougher runs with fewer k-points, on the structure relaxed from parallel spins. With the two compared states relaxed and with the full k-points, the best other state lies 13.6 meV per Fe higher. The list leaves out further states, from +34 up."]}}